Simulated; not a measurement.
{"formula": "Ti2Ni2Pd2InAl", "space_group": "P-4m2", "property": "electric field gradients and quadrupole couplings", "method": {"name": "r²SCAN", "program": "our DFT code", "known_error": "In our tests on 74 crystals, 83 quadrupole couplings of various elements lay typically 10% from the measured ones, and within 25% four times in five, though small ones can be far off."}, "notes": ["The gradients are for atoms at rest. Vzz is the tensor's principal value of largest size. A coupling is the size of eQVzz/h, for the isotope's tabulated quadrupole moment Q (Stone, IAEA, INDC(NDS)-0833, 2021). A site's number counts its element's sites in the structure's order.", "Spin–orbit coupling is left out, which can move the gradients at and beside In. In our tests it moved some heavy elements' by next to nothing, and Bi's in Bi₂Se₃ by over half.", "The gradient at Pd is what is left of large parts that cancel. In our repeats of gradients over 0.3 × 10²¹ V/m² that passed our other checks, our DFT code's and VASP's sizes differed by over a quarter at 3 of 36 sites of Pd and 12 of 55 of Pt.", "The gradient at Ni is less sure than the known error says. In our repeats of gradients over 0.3 × 10²¹ V/m² that passed our other checks, our DFT code's and VASP's sizes differed by over a quarter at 17 of 48 sites of Ni and 12 of 44 of Ir, against 4% of all others."], "caution": "Some of these results are doubtful; see the notes after them.", "structure": {"cell": {"a": 4.29, "c": 6.32}, "sites": [["Ti", "1a", 0, 0, 0], ["Ti", "1c", 0.5, 0.5, 0.5], ["Ni", "2g", 0, 0.5, 0.2699], ["Pd", "2g", 0, 0.5, 0.7299], ["In", "1b", 0.5, 0.5, 0], ["Al", "1d", 0, 0, 0.5]], "relaxed_in": "r²SCAN", "starting_structure": "a calculated one from the Open Quantum Materials Database"}, "values": {"sites": {"Ti1": {"Vzz_1e21_V_per_m2": -0.29, "asymmetry": 0.0, "isotope": "49Ti", "quadrupole_coupling_size_MHz": 1.75, "highest_NQR_line_MHz": 0.375}, "Ti2": {"Vzz_1e21_V_per_m2": 1.77, "asymmetry": 0.0, "isotope": "49Ti", "quadrupole_coupling_size_MHz": 10.6, "highest_NQR_line_MHz": 2.26}, "Ni": {"Vzz_1e21_V_per_m2": 0.7, "asymmetry": 0.51, "isotope": "61Ni", "quadrupole_coupling_size_MHz": 2.75, "highest_NQR_line_MHz": 1.43}, "Pd": {"Vzz_1e21_V_per_m2": 1.65, "asymmetry": 0.11, "isotope": "105Pd", "quadrupole_coupling_size_MHz": 26.4, "highest_NQR_line_MHz": 7.89}, "In": {"Vzz_1e21_V_per_m2": 1.18, "asymmetry": 0.0, "isotope": "115In", "quadrupole_coupling_size_MHz": 22.1, "highest_NQR_line_MHz": 3.68}, "Al": {"Vzz_1e21_V_per_m2": 0.44, "asymmetry": 0.0, "Vzz_axis": "along c", "isotope": "27Al", "quadrupole_coupling_size_MHz": 1.55, "highest_NQR_line_MHz": 0.465}}}, "ground_state": {"method": "r²SCAN", "program": "our DFT code", "energy_above_hull_meV_per_atom": 61, "magnetic_order": "none"}, "notes_on_the_results": {"notes": ["By Löwdin's projections, Al's p orbital along the axis of Vzz holds 0.91 electrons, and the two across it 0.91 each on average. These counts move charge from anions to cations, so they compare only between sites with like neighbours, and to about 0.03 electron. In our tests an imbalance of under 0.2 electron followed the gradient poorly.", "At Ti1, Ti2, Ni, Pd and In, a coarser mesh of k-points may change the gradient by up to a quarter, or by 0.04 × 10²¹ V/m² where it is small."]}, "run_times": {"this_property": ["Our DFT code, r²SCAN single point with electric field gradients (8 atoms, 3,388 k-points): 25 s on 16 vCPUs (AMD EPYC).", "Our DFT code, r²SCAN single point with electric field gradients (8 atoms, 1,620 k-points): 32 s on 4 vCPUs (AMD EPYC).", "Our DFT code, r²SCAN single point (8 atoms, 720 k-points): 20 s on 4 vCPUs (AMD EPYC).", "Together these used 10 vCPU-minutes."]}}